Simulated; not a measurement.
{"formula": "Fe3P", "space_group": "I-4", "property": "Bader charges", "method": {"name": "r²SCAN, with Bader's analysis of the density", "program": "our DFT code", "known_error": "In our tests on over 100 crystals, our DFT code's and VASP's mean charges of an element differed by 0.01 e in the median, and by about 0.3 e at most, in perchlorates, where our DFT code's match a calculation with all the electrons."}, "notes": ["Sites are numbered by element in the order of the structure's list, and are given only where an element's atoms differ by 0.05 e or more.", "A Bader charge is not an oxidation state: in a salt it's usually smaller, and in an alloy it also counts how the atoms share the space.", "Our own script averages the atoms' charges, and gives any maximum of the density on a bond between two like atoms of a non-metal or metalloid to those atoms.", "Electrons between the atoms, as in an electride, count as an atom's unless the density has a maximum there.", "The remaining notes are on the crystal's structure and ground state.", "r²SCAN can give a metal moments that are too large, or that the real one lacks, and can choose the wrong order."], "values": {"mean_charges_e": {"Fe": 0.32, "P": -0.97}, "charges_of_unlike_sites_e": {"Fe1": 0.36, "Fe2": 0.28, "Fe3": 0.33}, "mean_basin_volumes_Å3": {"Fe": 10.5, "P": 13.8}}, "structure": {"cell": {"a": 9.115, "c": 4.377}, "sites": [["Fe", "8g", 0.0121, 0.1422, 0.2465], ["Fe", "8g", 0.0855, 0.5991, 0.0123], ["Fe", "8g", 0.1859, 0.7121, 0.4904], ["P", "8g", 0.0252, 0.2086, 0.7445]], "relaxed_in": "r²SCAN", "starting_structure": "a calculated one from the Materials Project"}, "ground_state": {"method": "r²SCAN", "program": "our DFT code", "energy_above_hull_meV_per_atom": 0, "magnetic_order": "ferromagnetic"}, "run_times": {"this_property": ["Our DFT code, r²SCAN single point with Bader charges (16 atoms, 648 k-points, spin-polarised): 1.9 min on 16 vCPUs (AMD EPYC)."]}}